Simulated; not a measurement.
{"formula": "LaPtInGa2", "space_group": "P4/nmm", "property": "electric field gradients and quadrupole couplings", "method": {"name": "r²SCAN", "program": "dft", "known_error": "These runs use's own PAW data, which differ from the ground state's."}, "notes": ["The gradients are for atoms at rest. Vzz is the tensor's principal value of largest size. A coupling is the size of eQVzz/h, for the isotope's tabulated quadrupole moment Q (Stone, IAEA, INDC(NDS)-0833, 2021). A site's number counts its element's sites in the structure's order.", "Spin–orbit coupling is left out, which can move the gradients at and beside Pt and In. In our tests it moved some heavy elements' by next to nothing, and Bi's in Bi₂Se₃ by over half.", "We haven't compared a gradient at Pt with measurement, so the known error doesn't cover it."], "caution": "Some of these results are doubtful; see the notes after them.", "values": {"sites": {"La": {"Vzz_1e21_V_per_m2": 8.46, "asymmetry": 0.0, "isotope": "139La", "quadrupole_coupling_size_MHz": 42.2, "highest_NQR_line_MHz": 9.03}, "Pt": {"Vzz_1e21_V_per_m2": -0.15, "asymmetry": 0.0, "Vzz_axis": "along c (towards a neighbouring Ga)"}, "In": {"Vzz_1e21_V_per_m2": -9.8, "asymmetry": 0.0, "isotope": "115In", "quadrupole_coupling_size_MHz": 183, "highest_NQR_line_MHz": 30.5}, "Ga1": {"Vzz_1e21_V_per_m2": -1.86, "asymmetry": 0.0, "isotope": "69Ga", "quadrupole_coupling_size_MHz": 7.69, "highest_NQR_line_MHz": 3.84}, "Ga2": {"Vzz_1e21_V_per_m2": -3.75, "asymmetry": 0.0, "isotope": "69Ga", "quadrupole_coupling_size_MHz": 15.5, "highest_NQR_line_MHz": 7.74}}}, "structure": {"origin_choice": 2, "cell": {"a": 4.44, "c": 10.937}, "sites": [["La", "2c", 0.25, 0.25, 0.2741], ["Pt", "2c", 0.25, 0.25, 0.6147], ["In", "2a", 0.75, 0.25, 0], ["Ga", "2b", 0.75, 0.25, 0.5], ["Ga", "2c", 0.25, 0.25, 0.8366]], "relaxed_in": "r²SCAN", "starting_structure": "a guess, made by putting other elements into another crystal's structure, and relaxing or resizing it with learned potentials"}, "ground_state": {"method": "r²SCAN", "program": "dft", "energy_above_hull_meV_per_atom": 0, "magnetic_order": "none"}, "notes_on_the_results": {"notes": ["At Pt, a coarser mesh of k-points changes the gradient by 16%.", "By Löwdin's projections in the DFT code, Pt's d orbitals hold 8.97 electrons, and dxy + dx²−y² − (dxz + dyz)/2 − dz² is −0.03, with z along the axis of Vzz. These counts move charge from anions to cations, so they compare only between sites with like neighbours, and to about 0.03 electron. A positive imbalance makes Vzz more positive, but uneven p orbitals, which aren't counted, often outweigh it.", "The gradient at Pt is what is left of large parts that cancel.", "At La, In, Ga1 and Ga2, a coarser mesh of k-points may change the gradient by up to a quarter, or by 0.04 × 10²¹ V/m² where it is small."]}, "run_times": {"this_property": ["r²SCAN single point with electric field gradients (10 atoms, 1,960 k-points): 77 s on 4 vCPUs (Intel Xeon).", "r²SCAN single point with electric field gradients on a coarser k-mesh as a check (10 atoms, 784 k-points): 70 s on 4 vCPUs (Intel Xeon).", "r²SCAN single point (10 atoms, 384 k-points): 27 s on 4 vCPUs (AMD EPYC).", "Together these used 12 vCPU-minutes."]}}